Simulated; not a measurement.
{"material": "amorphous AlPO₄ on InGaAs₂", "family": "amorphous insulators on silicon, germanium and other cubic channels", "design": {"channel": "InGaAs2", "host": "P", "guest": "Al", "share": 0.5, "nitrogen": 0}, "what": "one periodic stack of amorphous AlPO₄ and InGaAs₂(001), with two interfaces", "formula": "Al26Ga24In24As40O116P26", "method": "A stack is periodic, with two abrupt interfaces on InGaAs₂(001), and has no native oxide, interlayer, hydrogen or fixed charge. Both of the channel's faces end in Ga and In. The insulator has just enough extra anions to take the electrons of the faces' cut bonds. The channel is an unstrained, ordered cell of eight atoms, and not a random alloy. The insulator was melted and quenched between the faces by the learned potential PET-MAD, with every mass set to 25 u, under restraints that keep the channel whole, its back bonds free of anions, the anions apart and the film unpolarised. Then r²SCAN relaxed it for up to about eight steps at one k-point, with the channel's inner planes held, and lined up the two sides by the potentials at their atoms. The insulator's edges are medians over 6 cells of the glass alone, which PET-MAD quenched and r²SCAN relaxed. They are from PBE0 with 1/ε∞ of exact exchange, in one snapshot of PET-MAD's zero-point and 300 K vibrations. The channel's edges are HSE06's at r²SCAN's lattice, with the valence edge raised as spin–orbit coupling raises r²SCAN's. The code is our DFT code, but for the channel's lattice and spin–orbit shift and the glass's ε∞, which are VASP's.", "check_against_measurements": {"summary": "This method failed its check, against internal photoemission from one group on 12 channels and photoemission from seven groups on silicon. Between channels, a change in the insulator's conduction edge over the channel's valence edge was 0.68 eV off (root mean square), where 0.5 was allowed and predicting no change gives 0.70. A change of insulator was 0.69 eV off for electrons, against 0.64, and 0.87 for holes, against 0.92. Without silica, both were about twice as far off as predicting no change. Against internal photoemission, the conduction edges of insulators other than silica lay 0.5 eV too low on silicon, on average, and 0.5 eV too high on germanium. Barriers for holes were 0.7 eV too high on average, and Al₂O₃'s and HfO₂'s on silicon 0.9 to 2.3 eV too high. Nine of the alloy channels weren't compared, SiGe among them. The channel's gap, which the barrier for electrons subtracts, is unchecked, as are the density, the permittivity and the bonds.", "properties": {}}, "caveats": ["The potential feels no long-range field, and it sets where the ions near the interface end up, and so the interface's dipole. Melting eight pairs again in r²SCAN moved their mean barriers by up to 0.7 eV, and the standard errors leave that out.", "A stack has a gap if r²SCAN gives it over 0.3 eV at its one k-point. The others are averaged in, and the mean is unsound if they are the majority.", "By our own rule, a cell is partly crystallised if its cations' strongest Bragg peak is over half a perfect crystal's. Glassy ones have 0.15 to 0.4 of it, and some lie between.", "The hybrid's gaps of these glasses can miss those of real films by about 2 eV either way. Silica's is 9.9 eV against a measured 8.9 (Afanas'ev and Stesmans, 2000)."], "against_photoemission": "This very pair wasn't compared. In the check's Al₂O₃ on InGaAs₂, the insulator's conduction edge over the channel's valence edge is 0.27 eV below one group's measured value, and the barrier for holes is 1.33 eV above what follows from that group's gap of the insulator. This design may miss by another amount.", "this_stack": {"electron_barrier_ev": 4.957, "hole_barrier_ev": 3.586, "r2scan_gap_at_one_k_point_ev": 1.47}, "mean_of_all_stacks": {"electron_barrier_ev": 4.843, "hole_barrier_ev": 3.701, "percent_with_a_gap": 60.0}, "partly_crystallised": false, "strongest_bragg_peak_of_the_cations": 0.176, "mean_atom_of_the_channel_faces": {"bonds_to_insulator_anions": 2.188, "bonds_to_insulator_cations": 0.25, "bonds_along_the_face": 0.0, "share_with_under_four_bonds": 0.125}, "largest_force_left_ev_angstrom": 0.112, "quench_ps": 13.8, "structure_from_learned_potential": {"lattice_angstrom": [[11.782, 0.0, 0.0], [0.0, 11.782, 0.0], [0.0, 0.0, 34.871]], "sites_fractional": [["Ga", 0.9799, 0.9704, 0.4176], ["In", 0.2538, 0.2925, 0.4375], ["Ga", 0.9789, 0.5133, 0.4086], ["In", 0.2894, 0.7845, 0.4376], ["Ga", 0.4762, 0.9951, 0.4241], ["In", 0.7657, 0.2653, 0.4153], ["Ga", 0.5051, 0.5141, 0.4053], ["In", 0.7118, 0.7946, 0.4339], ["As", 0.1192, 0.3804, 0.3823], ["As", 0.3734, 0.145, 0.3871], ["As", 0.1229, 0.8567, 0.3842], ["As", 0.3752, 0.6458, 0.3782], ["As", 0.6218, 0.3784, 0.373], ["As", 0.891, 0.1244, 0.3783], ["As", 0.6056, 0.8881, 0.3781], ["As", 0.8674, 0.6583, 0.3797], ["Ga", 0.0057, 0.2517, 0.3378], ["In", 0.248, 0.0025, 0.3422], ["Ga", 0.0028, 0.7495, 0.3376], ["In", 0.2531, 0.5038, 0.3377], ["Ga", 0.4943, 0.2464, 0.3381], ["In", 0.7516, 0.0009, 0.3374], ["Ga", 0.5016, 0.7531, 0.3364], ["In", 0.761, 0.5141, 0.3361], ["As", 0.1151, 0.125, 0.2956], ["As", 0.385, 0.375, 0.2956], ["As", 0.1151, 0.625, 0.2956], ["As", 0.385, 0.875, 0.2956], ["As", 0.6151, 0.125, 0.2956], ["As", 0.885, 0.375, 0.2956], ["As", 0.6151, 0.625, 0.2956], ["As", 0.885, 0.875, 0.2956], ["Ga", 0.0, 0.0, 0.2534], ["In", 0.25, 0.25, 0.2534], ["Ga", 0.0, 0.5, 0.2534], ["In", 0.25, 0.75, 0.2534], ["Ga", 0.5, 0.0, 0.2534], ["In", 0.75, 0.25, 0.2534], ["Ga", 0.5, 0.5, 0.2534], ["In", 0.75, 0.75, 0.2534], ["As", 0.1151, 0.375, 0.2112], ["As", 0.385, 0.125, 0.2112], ["As", 0.1151, 0.875, 0.2112], ["As", 0.385, 0.625, 0.2112], ["As", 0.6151, 0.375, 0.2112], ["As", 0.885, 0.125, 0.2112], ["As", 0.6151, 0.875, 0.2112], ["As", 0.885, 0.625, 0.2112], ["Ga", 0.0, 0.25, 0.1689], ["In", 0.25, 0.0, 0.1689], ["Ga", 0.0, 0.75, 0.1689], ["In", 0.25, 0.5, 0.1689], ["Ga", 0.5, 0.25, 0.1689], ["In", 0.75, 0.0, 0.1689], ["Ga", 0.5, 0.75, 0.1689], ["In", 0.75, 0.5, 0.1689], ["As", 0.1151, 0.125, 0.1267], ["As", 0.385, 0.375, 0.1267], ["As", 0.1151, 0.625, 0.1267], ["As", 0.385, 0.875, 0.1267], ["As", 0.6151, 0.125, 0.1267], ["As", 0.885, 0.375, 0.1267], ["As", 0.6151, 0.625, 0.1267], ["As", 0.885, 0.875, 0.1267], ["Ga", 0.9982, 0.9996, 0.0845], ["In", 0.2529, 0.2492, 0.0833], ["Ga", 0.0006, 0.495, 0.0851], ["In", 0.2491, 0.756, 0.0839], ["Ga", 0.4948, 0.0036, 0.0856], ["In", 0.7549, 0.2465, 0.085], ["Ga", 0.4992, 0.4998, 0.0874], ["In", 0.7582, 0.7452, 0.0854], ["As", 0.1061, 0.3646, 0.0401], ["As", 0.394, 0.1314, 0.0394], ["As", 0.117, 0.8829, 0.0414], ["As", 0.3919, 0.6234, 0.0434], ["As", 0.6239, 0.3887, 0.0485], ["As", 0.8759, 0.1131, 0.0424], ["As", 0.6234, 0.8836, 0.0469], ["As", 0.89, 0.6185, 0.0431], ["Ga", 0.9637, 0.2553, 0.9991], ["In", 0.2267, 0.0363, 0.0007], ["Ga", 0.0277, 0.7244, 0.0048], ["In", 0.2239, 0.5236, 0.0091], ["Ga", 0.5378, 0.2531, 0.0058], ["In", 0.7133, 0.0204, 0.9959], ["Ga", 0.5406, 0.7334, 0.0109], ["In", 0.7482, 0.5037, 0.9998], ["O", 0.1892, 0.6273, 0.7832], ["O", 0.3648, 0.9267, 0.6096], ["O", 0.4679, 0.3427, 0.9677], ["O", 0.0977, 0.6166, 0.6838], ["O", 0.363, 0.5548, 0.752], ["P", 0.9207, 0.4264, 0.4743], ["Al", 0.6455, 0.7123, 0.7076], ["O", 0.9246, 0.756, 0.9653], ["O", 0.6707, 0.6106, 0.5253], ["P", 0.1624, 0.0496, 0.4754], ["P", 0.6387, 0.1501, 0.4814], ["Al", 0.4193, 0.8847, 0.5643], ["O", 0.4976, 0.534, 0.9375], ["O", 0.9493, 0.9422, 0.8361], ["O", 0.728, 0.2606, 0.7671], ["O", 0.8777, 0.0337, 0.593], ["O", 0.3102, 0.2491, 0.6331], ["Al", 0.16, 0.3351, 0.7052], ["P", 0.3428, 0.215, 0.7503], ["O", 0.2132, 0.1684, 0.4772], ["Al", 0.0138, 0.0957, 0.9425], ["Al", 0.1156, 0.0751, 0.6787], ["O", 0.3157, 0.4185, 0.4757], ["Al", 0.5649, 0.6678, 0.9352], ["O", 0.6485, 0.082, 0.7187], ["O", 0.8278, 0.0325, 0.8912], ["O", 0.5042, 0.7002, 0.7178], ["O", 0.5431, 0.1207, 0.7939], ["Al", 0.0631, 0.7856, 0.6068], ["O", 0.6243, 0.0317, 0.879], ["O", 0.4076, 0.8967, 0.6792], ["P", 0.5918, 0.3712, 0.6655], ["O", 0.6038, 0.7297, 0.8178], ["Al", 0.9995, 0.5088, 0.6953], ["O", 0.9667, 0.3261, 0.4927], ["P", 0.3037, 0.6628, 0.7674], ["P", 0.17, 0.6866, 0.6559], ["O", 0.6927, 0.1345, 0.5957], ["O", 0.4839, 0.7916, 0.9537], ["O", 0.2454, 0.0236, 0.662], ["O", 0.4826, 0.3027, 0.8282], ["Al", 0.6297, 0.8534, 0.5386], ["O", 0.6835, 0.8435, 0.6935], ["O", 0.7223, 0.8205, 0.574], ["P", 0.4223, 0.203, 0.6264], ["O", 0.114, 0.1473, 0.9747], ["O", 0.4594, 0.1773, 0.5857], ["O", 0.9322, 0.1448, 0.7769], ["O", 0.2214, 0.2287, 0.7385], ["O", 0.2981, 0.8742, 0.5357], ["O", 0.6666, 0.4031, 0.948], ["O", 0.9601, 0.7292, 0.5725], ["O", 0.7196, 0.6286, 0.4555], ["O", 0.8553, 0.9062, 0.4413], ["P", 0.6604, 0.5767, 0.6253], ["O", 0.0921, 0.2227, 0.6767], ["O", 0.4144, 0.3217, 0.7476], ["O", 0.5981, 0.1812, 0.5215], ["O", 0.7094, 0.3762, 0.8451], ["O", 0.924, 0.8595, 0.9037], ["O", 0.4423, 0.8583, 0.4437], ["O", 0.8026, 0.0077, 0.6586], ["Al", 0.5346, 0.6199, 0.5472], ["O", 0.4437, 0.9504, 0.9038], ["O", 0.3312, 0.9362, 0.9626], ["O", 0.4284, 0.5421, 0.5232], ["O", 0.2385, 0.9617, 0.4573], ["Al", 0.387, 0.4476, 0.7184], ["O", 0.9091, 0.9165, 0.5206], ["O", 0.5032, 0.7665, 0.5479], ["O", 0.7737, 0.9046, 0.9544], ["O", 0.8656, 0.4052, 0.4326], ["O", 0.2861, 0.7539, 0.7365], ["O", 0.8636, 0.6852, 0.5043], ["Al", 0.9507, 0.2649, 0.6639], ["O", 0.4449, 0.0846, 0.6495], ["P", 0.381, 0.5308, 0.4816], ["Al", 0.8088, 0.479, 0.8332], ["O", 0.8633, 0.2185, 0.6272], ["O", 0.0344, 0.0427, 0.8957], ["P", 0.8998, 0.978, 0.6326], ["Al", 0.7408, 0.968, 0.7025], ["O", 0.6672, 0.1894, 0.9823], ["O", 0.4387, 0.1118, 0.8566], ["O", 0.403, 0.1133, 0.7324], ["O", 0.8607, 0.5279, 0.7129], ["O", 0.7552, 0.1429, 0.8359], ["O", 0.0615, 0.3171, 0.8745], ["P", 0.9443, 0.9686, 0.8764], ["O", 0.2741, 0.4123, 0.6913], ["O", 0.756, 0.0923, 0.4824], ["O", 0.5182, 0.3581, 0.8984], ["O", 0.2977, 0.6828, 0.6648], ["O", 0.683, 0.3104, 0.6875], ["Al", 0.8264, 0.232, 0.8012], ["O", 0.5149, 0.4443, 0.6893], ["O", 0.6512, 0.2609, 0.4591], ["O", 0.1261, 0.8938, 0.5779], ["Al", 0.8123, 0.9555, 0.4878], ["O", 0.1431, 0.6545, 0.6137], ["P", 0.5019, 0.9975, 0.8671], ["P", 0.17, 0.892, 0.537], ["P", 0.8972, 0.8708, 0.9483], ["O", 0.6582, 0.4415, 0.6343], ["O", 0.849, 0.3628, 0.9838], ["O", 0.7487, 0.6751, 0.7439], ["Al", 0.4955, 0.8088, 0.796], ["O", 0.6879, 0.8661, 0.4922], ["Al", 0.0797, 0.5297, 0.7752], ["P", 0.9341, 0.0901, 0.7378], ["O", 0.911, 0.8471, 0.6266], ["O", 0.8788, 0.1851, 0.7078], ["O", 0.8149, 0.4809, 0.498], ["O", 0.5652, 0.5877, 0.5957], ["O", 0.9003, 0.1865, 0.9525], ["Al", 0.5301, 0.0432, 0.7482], ["O", 0.6416, 0.6541, 0.9791], ["O", 0.1235, 0.8106, 0.6548], ["O", 0.7762, 0.61, 0.6092], ["P", 0.8206, 0.1622, 0.5898], ["O", 0.8528, 0.9898, 0.7357], ["Al", 0.7265, 0.2139, 0.7221], ["P", 0.7656, 0.6058, 0.4956], ["O", 0.5186, 0.9061, 0.761], ["P", 0.3605, 0.9783, 0.65], ["P", 0.8382, 0.5838, 0.7523], ["O", 0.1403, 0.6462, 0.9827], ["Al", 0.3846, 0.7578, 0.6987], ["O", 0.3772, 0.7187, 0.7988], ["O", 0.1466, 0.0143, 0.5199], ["O", 0.0779, 0.4383, 0.7333], ["O", 0.7438, 0.607, 0.8521], ["O", 0.0008, 0.5256, 0.4625], ["O", 0.0929, 0.4407, 0.8148], ["P", 0.5368, 0.4091, 0.9375], ["O", 0.5257, 0.2779, 0.643], ["O", 0.6419, 0.6333, 0.6629], ["P", 0.011, 0.3927, 0.8456], ["O", 0.7924, 0.5032, 0.7828], ["O", 0.308, 0.6343, 0.4721], ["O", 0.8511, 0.2143, 0.5535], ["O", 0.4888, 0.912, 0.837], ["O", 0.5386, 0.5453, 0.8479], ["P", 0.4571, 0.1842, 0.8171], ["Al", 0.8269, 0.7473, 0.5952], ["O", 0.043, 0.0526, 0.458], ["Al", 0.5711, 0.4001, 0.8526], ["O", 0.5411, 0.9958, 0.966], ["O", 0.0128, 0.0212, 0.6472], ["O", 0.5971, 0.7091, 0.8893], ["O", 0.0516, 0.0556, 0.7244], ["O", 0.5402, 0.9722, 0.5543], ["Al", 0.9593, 0.7825, 0.5253], ["Al", 0.7667, 0.2696, 0.952], ["O", 0.4918, 0.5232, 0.4569], ["O", 0.9129, 0.3345, 0.8203], ["O", 0.9767, 0.9619, 0.9643], ["O", 0.9803, 0.4045, 0.6629], ["Al", 0.5787, 0.1143, 0.5649], ["O", 0.7193, 0.2067, 0.9057], ["O", 0.9367, 0.4937, 0.8602], ["P", 0.6223, 0.6462, 0.8503], ["O", 0.1091, 0.8004, 0.5134], ["P", 0.4514, 0.9217, 0.9493], ["P", 0.7356, 0.1148, 0.8768], ["O", 0.9583, 0.6206, 0.7667], ["O", 0.5515, 0.0705, 0.4629], ["O", 0.3393, 0.183, 0.7965]]}, "structure_after_r2scan": {"lattice_angstrom": [[11.782, 0.0, 0.0], [0.0, 11.782, 0.0], [0.0, 0.0, 34.871]], "sites_fractional": [["Ga", 0.9839, 0.9683, 0.4167], ["In", 0.2394, 0.2858, 0.442], ["Ga", 0.9882, 0.5098, 0.4054], ["In", 0.3109, 0.7824, 0.4401], ["Ga", 0.4949, 0.9955, 0.4216], ["In", 0.7664, 0.2628, 0.4149], ["Ga", 0.5081, 0.5104, 0.4058], ["In", 0.7282, 0.7758, 0.4307], ["As", 0.125, 0.3734, 0.3813], ["As", 0.3735, 0.1411, 0.3884], ["As", 0.1267, 0.8515, 0.3843], ["As", 0.3823, 0.648, 0.3792], ["As", 0.6202, 0.3717, 0.3738], ["As", 0.8938, 0.1233, 0.3783], ["As", 0.613, 0.8785, 0.3773], ["As", 0.8738, 0.6549, 0.3785], ["Ga", 0.0051, 0.2508, 0.3373], ["In", 0.2478, 0.0011, 0.3432], ["Ga", 0.0062, 0.7549, 0.3369], ["In", 0.2554, 0.505, 0.3384], ["Ga", 0.4903, 0.242, 0.3385], ["In", 0.7526, 0.0015, 0.3377], ["Ga", 0.5041, 0.754, 0.3355], ["In", 0.7579, 0.5107, 0.3369], ["As", 0.1151, 0.125, 0.2956], ["As", 0.385, 0.375, 0.2956], ["As", 0.1151, 0.625, 0.2956], ["As", 0.385, 0.875, 0.2956], ["As", 0.6151, 0.125, 0.2956], ["As", 0.885, 0.375, 0.2956], ["As", 0.6151, 0.625, 0.2956], ["As", 0.885, 0.875, 0.2956], ["Ga", 0.0, 0.0, 0.2534], ["In", 0.25, 0.25, 0.2534], ["Ga", 0.0, 0.5, 0.2534], ["In", 0.25, 0.75, 0.2534], ["Ga", 0.5, 0.0, 0.2534], ["In", 0.75, 0.25, 0.2534], ["Ga", 0.5, 0.5, 0.2534], ["In", 0.75, 0.75, 0.2534], ["As", 0.1151, 0.375, 0.2112], ["As", 0.385, 0.125, 0.2112], ["As", 0.1151, 0.875, 0.2112], ["As", 0.385, 0.625, 0.2112], ["As", 0.6151, 0.375, 0.2112], ["As", 0.885, 0.125, 0.2112], ["As", 0.6151, 0.875, 0.2112], ["As", 0.885, 0.625, 0.2112], ["Ga", 0.0, 0.25, 0.1689], ["In", 0.25, 0.0, 0.1689], ["Ga", 0.0, 0.75, 0.1689], ["In", 0.25, 0.5, 0.1689], ["Ga", 0.5, 0.25, 0.1689], ["In", 0.75, 0.0, 0.1689], ["Ga", 0.5, 0.75, 0.1689], ["In", 0.75, 0.5, 0.1689], ["As", 0.1151, 0.125, 0.1267], ["As", 0.385, 0.375, 0.1267], ["As", 0.1151, 0.625, 0.1267], ["As", 0.385, 0.875, 0.1267], ["As", 0.6151, 0.125, 0.1267], ["As", 0.885, 0.375, 0.1267], ["As", 0.6151, 0.625, 0.1267], ["As", 0.885, 0.875, 0.1267], ["Ga", 0.9979, 0.0003, 0.084], ["In", 0.2516, 0.2495, 0.0827], ["Ga", 0.001, 0.4936, 0.0843], ["In", 0.2503, 0.7548, 0.0832], ["Ga", 0.4951, 0.0017, 0.085], ["In", 0.7552, 0.246, 0.0845], ["Ga", 0.5001, 0.4991, 0.0867], ["In", 0.7577, 0.7452, 0.085], ["As", 0.1018, 0.3606, 0.0385], ["As", 0.3907, 0.1275, 0.0387], ["As", 0.116, 0.8827, 0.0411], ["As", 0.3906, 0.6196, 0.0424], ["As", 0.622, 0.3846, 0.0469], ["As", 0.8736, 0.111, 0.0407], ["As", 0.6221, 0.8806, 0.0455], ["As", 0.8869, 0.6151, 0.0425], ["Ga", 0.9575, 0.2511, 0.9955], ["In", 0.2222, 0.0353, 0.9984], ["Ga", 0.0284, 0.7216, 0.0058], ["In", 0.2238, 0.5171, 0.0072], ["Ga", 0.5338, 0.2469, 0.0048], ["In", 0.7111, 0.015, 0.9938], ["Ga", 0.5394, 0.7285, 0.01], ["In", 0.7468, 0.4979, 0.9978], ["O", 0.1936, 0.5948, 0.7846], ["O", 0.3765, 0.8889, 0.6073], ["O", 0.4615, 0.3327, 0.9665], ["O", 0.0927, 0.594, 0.6842], ["O", 0.3632, 0.5242, 0.7503], ["P", 0.9385, 0.4188, 0.4702], ["Al", 0.6463, 0.6812, 0.7065], ["O", 0.9295, 0.7518, 0.9651], ["O", 0.677, 0.58, 0.5228], ["P", 0.1638, 0.0337, 0.4761], ["P", 0.6601, 0.1405, 0.4815], ["Al", 0.4273, 0.8603, 0.5609], ["O", 0.4892, 0.5237, 0.9364], ["O", 0.9404, 0.9276, 0.8345], ["O", 0.752, 0.2339, 0.7652], ["O", 0.8736, 0.0133, 0.5899], ["O", 0.3204, 0.2196, 0.6336], ["Al", 0.1561, 0.3097, 0.6976], ["P", 0.3431, 0.1901, 0.745], ["O", 0.2223, 0.1487, 0.4787], ["Al", 0.0108, 0.0943, 0.9385], ["Al", 0.1197, 0.0358, 0.6736], ["O", 0.3001, 0.414, 0.4783], ["Al", 0.5557, 0.6571, 0.9347], ["O", 0.6539, 0.0572, 0.7174], ["O", 0.8211, 0.0187, 0.8897], ["O", 0.5037, 0.6666, 0.7139], ["O", 0.5417, 0.1027, 0.7905], ["Al", 0.0618, 0.7594, 0.6046], ["O", 0.6181, 0.0095, 0.8753], ["O", 0.4085, 0.8658, 0.6779], ["P", 0.5956, 0.3419, 0.6639], ["O", 0.6027, 0.7171, 0.8174], ["Al", 0.0085, 0.48, 0.6993], ["O", 0.9978, 0.3209, 0.4861], ["P", 0.3054, 0.6317, 0.7666], ["P", 0.1636, 0.6618, 0.6554], ["O", 0.7002, 0.1301, 0.5858], ["O", 0.4779, 0.7829, 0.9525], ["O", 0.2489, 0.9883, 0.6555], ["O", 0.4808, 0.2855, 0.8245], ["Al", 0.6349, 0.831, 0.5346], ["O", 0.6837, 0.8138, 0.6941], ["O", 0.7255, 0.7894, 0.5695], ["P", 0.4307, 0.1715, 0.6254], ["O", 0.1104, 0.1458, 0.9713], ["O", 0.4652, 0.1522, 0.584], ["O", 0.944, 0.1052, 0.7733], ["O", 0.223, 0.2025, 0.7321], ["O", 0.3032, 0.8552, 0.5334], ["O", 0.6581, 0.3918, 0.9444], ["O", 0.9639, 0.6998, 0.569], ["O", 0.7197, 0.6039, 0.4527], ["O", 0.8565, 0.9051, 0.4393], ["P", 0.666, 0.5475, 0.6238], ["O", 0.1017, 0.1817, 0.6707], ["O", 0.4158, 0.2959, 0.7416], ["O", 0.5724, 0.1573, 0.5132], ["O", 0.7019, 0.3613, 0.8465], ["O", 0.9249, 0.85, 0.9029], ["O", 0.4546, 0.8724, 0.4488], ["O", 0.7951, 0.9774, 0.6545], ["Al", 0.5427, 0.5972, 0.5458], ["O", 0.4352, 0.939, 0.902], ["O", 0.3294, 0.9317, 0.9622], ["O", 0.433, 0.522, 0.5233], ["O", 0.2327, 0.9432, 0.4564], ["Al", 0.3837, 0.4226, 0.714], ["O", 0.9204, 0.8903, 0.5181], ["O", 0.5098, 0.7433, 0.5438], ["O", 0.7776, 0.8976, 0.9543], ["O", 0.8808, 0.3975, 0.4291], ["O", 0.2842, 0.7214, 0.7354], ["O", 0.8638, 0.6682, 0.4998], ["Al", 0.9619, 0.2295, 0.662], ["O", 0.4517, 0.0495, 0.6462], ["P", 0.3807, 0.5158, 0.4826], ["Al", 0.7967, 0.4645, 0.8345], ["O", 0.8634, 0.1963, 0.6266], ["O", 0.0273, 0.0366, 0.8919], ["P", 0.8942, 0.9521, 0.6288], ["Al", 0.7407, 0.9395, 0.7001], ["O", 0.6626, 0.1834, 0.981], ["O", 0.4346, 0.0963, 0.853], ["O", 0.4054, 0.087, 0.7286], ["O", 0.8645, 0.4844, 0.7131], ["O", 0.7466, 0.1213, 0.833], ["O", 0.0684, 0.3097, 0.8827], ["P", 0.9378, 0.9574, 0.8746], ["O", 0.2706, 0.3921, 0.6864], ["O", 0.7557, 0.0654, 0.4972], ["O", 0.5033, 0.348, 0.8966], ["O", 0.2916, 0.6593, 0.6633], ["O", 0.6876, 0.2889, 0.6879], ["Al", 0.8437, 0.1918, 0.7998], ["O", 0.5133, 0.4162, 0.6847], ["O", 0.7073, 0.256, 0.4697], ["O", 0.131, 0.8657, 0.5765], ["Al", 0.8187, 0.9343, 0.4879], ["O", 0.1365, 0.6267, 0.6136], ["P", 0.4933, 0.9805, 0.8647], ["P", 0.1744, 0.8688, 0.5356], ["P", 0.9011, 0.8655, 0.9477], ["O", 0.6599, 0.4114, 0.6315], ["O", 0.8435, 0.3574, 0.9795], ["O", 0.7523, 0.6375, 0.7414], ["Al", 0.4914, 0.7905, 0.7954], ["O", 0.6956, 0.8421, 0.4888], ["Al", 0.0848, 0.4951, 0.7773], ["P", 0.9425, 0.054, 0.7338], ["O", 0.9076, 0.8218, 0.6213], ["O", 0.8881, 0.1521, 0.7045], ["O", 0.8308, 0.4622, 0.4953], ["O", 0.5713, 0.5649, 0.5944], ["O", 0.8919, 0.1777, 0.9497], ["Al", 0.5319, 0.0198, 0.7461], ["O", 0.6364, 0.6451, 0.9778], ["O", 0.1161, 0.7854, 0.6535], ["O", 0.7818, 0.58, 0.607], ["P", 0.8307, 0.1476, 0.5865], ["O", 0.8585, 0.9565, 0.7308], ["Al", 0.7363, 0.1874, 0.7206], ["P", 0.77, 0.5824, 0.4924], ["O", 0.5167, 0.8828, 0.7591], ["P", 0.3667, 0.944, 0.6469], ["P", 0.8413, 0.5476, 0.7514], ["O", 0.146, 0.6498, 0.9847], ["Al", 0.3828, 0.7275, 0.6974], ["O", 0.381, 0.6905, 0.7967], ["O", 0.148, 0.9923, 0.5199], ["O", 0.0901, 0.4099, 0.7353], ["O", 0.7421, 0.5961, 0.8513], ["O", 0.0106, 0.5244, 0.4592], ["O", 0.0864, 0.4053, 0.8165], ["P", 0.5275, 0.3985, 0.9356], ["O", 0.5373, 0.24, 0.6432], ["O", 0.6519, 0.6021, 0.6618], ["P", 0.0094, 0.3571, 0.8489], ["O", 0.7967, 0.4722, 0.7836], ["O", 0.3232, 0.6279, 0.4725], ["O", 0.8821, 0.2027, 0.5536], ["O", 0.475, 0.8936, 0.8351], ["O", 0.5374, 0.5314, 0.8458], ["P", 0.4548, 0.1669, 0.8134], ["Al", 0.8291, 0.7167, 0.5908], ["O", 0.0455, 0.0463, 0.4584], ["Al", 0.5623, 0.3841, 0.8515], ["O", 0.5414, 0.9859, 0.9626], ["O", 0.0075, 0.9916, 0.6439], ["O", 0.5926, 0.6937, 0.8888], ["O", 0.0588, 0.0171, 0.7199], ["O", 0.5473, 0.9499, 0.5511], ["Al", 0.9666, 0.7555, 0.5222], ["Al", 0.7578, 0.2605, 0.9487], ["O", 0.4856, 0.4904, 0.4562], ["O", 0.9311, 0.2665, 0.8292], ["O", 0.9808, 0.9591, 0.9617], ["O", 0.0146, 0.3643, 0.6692], ["Al", 0.5804, 0.0956, 0.5589], ["O", 0.7058, 0.1874, 0.9034], ["O", 0.9262, 0.4568, 0.858], ["P", 0.619, 0.633, 0.8499], ["O", 0.1168, 0.7764, 0.5114], ["P", 0.4478, 0.9136, 0.9478], ["P", 0.7267, 0.0969, 0.8741], ["O", 0.9625, 0.5854, 0.7645], ["O", 0.6083, 0.0857, 0.4452], ["O", 0.3384, 0.1635, 0.7917]]}, "definitions": "The barrier for holes is the channel's valence edge less the insulator's, and that for electrons is the insulator's conduction edge less the channel's. By our own rule, the glass's valence edge passes over one filled level for every 20 anions, which in oxides usually puts it 0.2 to 0.7 eV under the highest, and with nitrogen can put it further. Its conduction edge passes over up to as many empty levels that are spread over fewer than ten atoms.", "run_times": ["r²SCAN and HSE06 on the channel's crystal in our DFT code (8 atoms): 279 s on 16 vCPUs (AMD EPYC).", "melt, quench and vibrations of the glass with PET-MAD, 6 runs (114 atoms): 1,860 to 2,666 s each on 4 vCPUs (AMD EPYC, Intel Xeon).", "r²SCAN relaxation of the glass in our DFT code, 6 runs (114 atoms): 264 to 468 s each on 16 vCPUs (AMD EPYC, Intel Xeon).", "levels of the glass in our DFT code, once with HSE06 and twice with dielectric-dependent PBE0, 6 runs (114 atoms): 201 to 422 s each on 16 vCPUs (AMD EPYC).", "melt and quench of the insulator on the channel with PET-MAD, 10 runs (256 atoms): 673 to 1,844 s each on 16 vCPUs (AMD EPYC, Intel Xeon).", "r²SCAN relaxation of the stack in our DFT code, 10 runs (256 atoms): 275 to 717 s each on 16 vCPUs (AMD EPYC, Intel Xeon)."]}